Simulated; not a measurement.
{"formula": "Sc3AlN2", "space_group": "P6_3/mmc", "property": "relaxed structure and formation energy", "method": {"name": "r²SCAN", "program": "dft", "known_error": "On compounds other than oxides and halides in our tests, it missed measured formation enthalpies by 0.06 eV per atom and volumes by 1.6% on average. Its competing phases and elements may have used any of our builds. Put on one zero, their energies agreed within 0.13 meV per atom in nine of ten, but about one magnetic run in fifty ended in another state."}, "notes": ["A learned potential took the relaxation's first steps, and DFT finished it. No distortion of lower symmetry was looked for, except any that an order of spins or orbitals brings, so the crystal may be unstable against one.", "The hull is built from a list of measured and predicted phases of these elements, in the same method. Most of those were relaxed by a learned potential and then loosely by DFT, which in a few left the potential's cell as it was.", "In our tests the cohesive energies of 22 transition metals missed by 0.4 eV per atom on average, and a compound carries its elements' errors in proportion.", "The states at the Fermi level are averaged over about 0.1 eV.", "A label such as Sc1 counts that element's sites, in the structure's order.", "The formation energy is relative to hcp Sc (ferromagnetic in r²SCAN, unlike the real metal; the moments lower that metal by about 40 meV per Sc atom), fcc Al and N₂ molecules.", "Our list of phases has no other structure of this formula, so none was compared."], "structure": {"cell": {"a": 3.196, "c": 19.712}, "sites": [["Sc", "2a", 0, 0, 0], ["Sc", "4f", "1/3", "2/3", 0.1271], ["Al", "2b", 0, 0, 0.25], ["N", "4f", "1/3", "2/3", 0.5678]], "relaxed_in": "r²SCAN", "before_relaxation": {"source": "a calculated one from the Open Quantum Materials Database", "space_group": "P6_3/mmc", "cell": {"a": 3.197, "c": 19.658}, "sites": [["Sc", "2a", 0, 0, 0], ["Sc", "4f", "1/3", "2/3", 0.1279], ["Al", "2b", 0, 0, 0.25], ["N", "4f", "1/3", "2/3", 0.5682]]}}, "values": {"formation_energy_eV_per_atom": -1.573, "energy_above_hull_meV_per_atom": 59, "cohesive_energy_eV_per_atom": 5.78, "band_gap_eV": 0.0, "states_at_fermi_level_per_eV_per_atom": 0.35, "unenhanced_sommerfeld_coefficient_mJ_per_K2_per_mol_of_atoms": 0.83, "density_g_per_cm3": 3.62, "volume_Å3_per_atom": 14.53, "magnetic_order": "none", "dimensions_of_bonding": 3, "is_polar": false, "nearest_neighbours_Å": {"Sc–N": 2.19, "Sc–Al": 3.04}, "neighbours": {"Sc1": "6 N at 2.28 Å and 12 Sc (6 at 3.11 and 6 at 3.20 Å) [ScN₆ octahedron]", "Sc2": "3 N at 2.19 Å, 3 Al at 3.04 Å and 9 Sc (3 at 3.11 and 6 at 3.20 Å)", "Al": "6 Sc at 3.04 Å and 6 Al at 3.20 Å [anticuboctahedron]", "N": "6 Sc (3 at 2.19 and 3 at 2.28 Å) [NSc₆ octahedron]"}, "lowest_mixture_of_other_formulas": [{"formula": "ScN", "space_group": "Fm-3m", "share_of_atoms": 0.556, "formation_energy_eV_per_atom": -2.18, "structure_is_from": "the Materials Project"}, {"formula": "Sc3AlN", "space_group": "Pm-3m", "share_of_atoms": 0.278, "formation_energy_eV_per_atom": -1.197, "structure_is_by_analogy": true}, {"formula": "ScAl2", "space_group": "Fd-3m", "share_of_atoms": 0.167, "formation_energy_eV_per_atom": -0.53, "structure_is_from": "the Materials Project"}], "energy_above_that_mixture_meV_per_atom": 59}, "notes_on_the_results": {"notes": ["Through its 6 N, Sc1 shares edges with 12 Sc, and corners with 6 Sc (Sc–N–Sc 176°). Through its 3 N, Sc2 shares edges with 3 Sc, and corners with 9 Sc (Sc–N–Sc 94 to 176°). That count leaves out Al.", "No lower state came from starting with parallel spins."]}, "run_times": {"relaxation_and_ground_state": ["The learned potential PET-MAD, first guess at the structure, which DFT may not use (12 atoms): 10 s on 4 vCPUs (Intel Xeon).", "r²SCAN single point, 5 runs (12 atoms): from 6 s (242 k-points, light settings) to 15 s (242 k-points, spin-polarised, light settings) on 4 vCPUs (AMD EPYC), summing to 55 s.", "r²SCAN relaxation, 2 runs (12 atoms): 8 s (288 k-points, 5 steps) and 9 s (768 k-points, 4 steps) on 16 vCPUs (AMD EPYC).", "r²SCAN single point with band energies (12 atoms, 288 k-points, bands at 153 k-points): 7 s on 16 vCPUs (AMD EPYC).", "Together these used 11 vCPU-minutes."]}}